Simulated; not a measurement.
{"title": "On α-AlF₃(01-12) with one added AlF₃ unit, one Al atom takes 2 SCH₃ in exchange for the surface's halide", "sort": "ligand exchange", "process": "A model of a step in thermal atomic layer etching. Materials and reagents are varied systematically, so this pair needn't be a known or workable etch.", "surface": "α-AlF₃(01-12) with one added AlF₃ unit. The reacting atom is the added Al. It starts with 5 F as neighbours, of which 1 F is terminal.", "notation": "Each energy is that of its equation's right side less the left, so it's negative where energy is released. What isn't in square brackets is a gas.", "series": [{"series": "On fluorides and fluorinated surfaces, a metal atom takes 2 SCH₃ in exchange for the surface's halide", "what_changes": "the surface", "here": "α-AlF₃(01-12) with one added AlF₃ unit"}, {"series": "On surfaces of AlF₃, a metal atom takes 2 SCH₃ in exchange for the surface's halide", "what_changes": "the face or the site", "here": "α-AlF₃(01-12) with one added AlF₃ unit"}, {"series": "On α-AlF₃(01-12) with one added AlF₃ unit, one Al atom takes 2 of an anionic ligand in exchange for the surface's halide", "what_changes": "the ligand", "here": "SCH₃"}, {"series": "On α-AlF₃(01-12) with one added AlF₃ unit, one Al atom takes one SCH₃ after another", "what_changes": "their number", "here": 2}], "method": {"slab": "The slab was cut from the crystal, at r²SCAN+rVV10's lattice, as a stoichiometric and nonpolar one whose ending the learned potential PET-MAD chose. Both its sides were relaxed in r²SCAN+rVV10 before its lowest atoms were held. One formula unit was then put on top, in the lowest place that the potential found, as a model of a rough surface. For this record DFT relaxed all but the 56 held atoms of the slab's 196 (Al₄₉F₁₄₇), in a periodic cell of 13.87 by 13.87 Å at 88° (1.92 nm²) that is 32.5 Å high.", "dft": "Plane-wave PAW DFT in our DFT code, with a cutoff of 570 eV (around which the plane waves fade out), the Γ point alone, Gaussian smearing of 0.02 eV and a dipole correction. Each gas is one molecule in a box, at the same cutoff. Structures were converged on r²SCAN+rVV10's own forces, to 0.03 eV/Å unless a doubt says otherwise, by our optimiser, in which a learned potential only chooses the next point. Each energy is then a single point with a search for lower electronic states, magnetic ones included. The values in HSE06-D3(BJ), rev-vdW-DF2, RPBE and ωB97M-V are such single points on r²SCAN+rVV10's structures, and not those methods' own minima or saddles. RPBE has no dispersion term, so can put a state that dispersion binds, as it does a large adsorbed molecule, far too high.", "search": "Each changed surface was searched with the potential PET-MAD-S 1.6, learned from r²SCAN without spin, with D3(BJ) added, in 144 to 480 relaxations from random starts, short hot dynamics, ligands placed anew and hops of anions. Only forms in which every ligand is whole and bonded to the reacting atom, and no other metal atom has moved by over 1.6 Å, were counted. Those counts include a deeper search, from new starts and with more moves of anions, for the surface with 2 SCH₃ on its Al atom and 2 F fewer and the surface without its Al atom and 3 F. The vacancy was also searched without the limit on moves, which gained 0.1 eV at most. Molecules' shapes and spins were searched with the learned potential OrbMol-v2. DFT relaxed the lowest one or few of each, and its own lowest is given. A lower form may exist.", "crystal": "The bulk crystal is AlF₃ in the space group R-3c, relaxed in r²SCAN+rVV10, with a 5×5×5 mesh of k-points."}, "known_errors": ["This sort missed our check against the temperatures at which chlorosilanes and TiCl₄ begin to etch fluoride powders, which tests only an order. Over 17 cases, the energy of an atom's whole removal from one flat face in r²SCAN+rVV10 put 28 of 38 like pairs (74%) in the measured order, where the mark was 75% and chance gives 50%. Those cases rest on seven slabs, and no other ligand or sort of surface was tested.", "A search with twice the effort and another seed led DFT to a form of one of the changed surfaces over 0.1 eV lower in 11 of 46 repeated cases (by up to 1.33 eV). Those repeats were made without any deeper search. On halides, slabs with 1.5 to 2.1 times the atoms changed 12 cases' energies by 0.076 eV on average (2.1% of their mean size), and by at most 0.22. VASP, on the same structures and where it found the same total moments, changed 26 cases' energies by 0.035 eV on average (1.3% of their mean size), and by at most 0.18. A finer k-mesh changed 24 cases' energies by 0.007 eV on average (0.2% of their mean size), and by at most 0.08.", "With two or more ligands on the atom, one search alone can miss a far lower form. ", "Molecules and crystals passed our check of the changes between like cases, against measured or tabulated enthalpies, which include the vibrations that these energies lack. r²SCAN+rVV10's mean errors, with their shares of the enthalpies' mean size, were 0.17 eV (5%) for 19 sublimations of halides, 0.10 eV (9%) for 13 gaseous dimers and adducts, 0.31 eV (33%) for 9 gas reactions that each exchange two to four F for Cl (half of it from InF₃ alone) and 0.33 eV (35%) for 4 reactions that form gaseous acetylacetonates. In the first two groups its values mostly lie above the enthalpies. On r²SCAN+rVV10's structures the four shares were 4, 8, 50 and 52% in HSE06-D3(BJ); 11, 10, 39 and 46% in rev-vdW-DF2; 43, 42, 41 and 53% in RPBE; 4, 5, 35 and 24% in ωB97M-V.", "Energies are electronic ones, extrapolated to no smearing, with no zero-point, thermal or entropy terms and no spin–orbit coupling. They hold for this slab and coverage, and the slab's size wasn't varied for this case.", "These are differences between minima. No barrier was calculated, nor any decomposition of the ligands, and each gas is the one written molecule, though some would condense or form larger ones."], "values": [{"quantity": "energy to take up the last ligand from its acid", "definition": "[the surface with 1 SCH₃ on its Al atom and 1 F fewer] + CH₃SH → [the surface with 2 SCH₃ on its Al atom and 2 F fewer] + HF", "eV": {"r²SCAN+rVV10": 0.53, "HSE06-D3(BJ)": 0.33, "rev-vdW-DF2": 0.46, "RPBE": 0.77, "ωB97M-V": 0.51}, "agreement": "The 4 methods with dispersion agree on the sign, and span 0.20 eV, or 38% of r²SCAN+rVV10's value. RPBE, without dispersion, has the same sign as r²SCAN+rVV10."}, {"quantity": "energy for the atom to leave with its ligands", "definition": "[the surface with 2 SCH₃ on its Al atom and 2 F fewer] → [the surface without its Al atom and 3 F] + AlF(SCH₃)₂", "eV": {"r²SCAN+rVV10": 3.85, "HSE06-D3(BJ)": 3.72, "rev-vdW-DF2": 3.3, "RPBE": 1.64, "ωB97M-V": 3.72}, "agreement": "The 4 methods with dispersion agree on the sign, and span 0.55 eV, or 14% of r²SCAN+rVV10's value. RPBE, without dispersion, has the same sign as r²SCAN+rVV10."}, {"quantity": "energy for the atom to leave as its plain halide", "definition": "[the starting surface] → [the surface without its Al atom and 3 F] + AlF₃", "eV": {"r²SCAN+rVV10": 3.51, "HSE06-D3(BJ)": 3.19, "rev-vdW-DF2": 2.85, "RPBE": 1.82, "ωB97M-V": 3.32}, "agreement": "The 4 methods with dispersion agree on the sign, and span 0.66 eV, or 19% of r²SCAN+rVV10's value. RPBE, without dispersion, has the same sign as r²SCAN+rVV10."}, {"quantity": "energy of the whole removal from this site", "definition": "[the starting surface] + 2 CH₃SH → [the surface without its Al atom and 3 F] + AlF(SCH₃)₂ + 2 HF", "eV": {"r²SCAN+rVV10": 5.0, "HSE06-D3(BJ)": 4.49, "rev-vdW-DF2": 4.31, "RPBE": 3.25, "ωB97M-V": 4.83}, "agreement": "The 4 methods with dispersion agree on the sign, and span 0.69 eV, or 14% of r²SCAN+rVV10's value. RPBE, without dispersion, has the same sign as r²SCAN+rVV10."}, {"quantity": "energy of the whole removal from the bulk crystal", "definition": "[one Al atom's share of the bulk crystal] + 2 CH₃SH → AlF(SCH₃)₂ + 2 HF", "eV": {"r²SCAN+rVV10": 4.92, "HSE06-D3(BJ)": 4.43, "rev-vdW-DF2": 4.29, "RPBE": 3.25, "ωB97M-V": 4.77}, "agreement": "The 4 methods with dispersion agree on the sign, and span 0.63 eV, or 13% of r²SCAN+rVV10's value. RPBE, without dispersion, has the same sign as r²SCAN+rVV10."}], "states": {"about": "All of these are r²SCAN+rVV10's, unless a key names another method. An atom's number is its place in the cell, and a bonded neighbour is any atom within about 1.3 times the sum of the covalent radii. A slab's gap and edges are those of the whole thin slab at its k-points, surface states and underside included, so they aren't the material's own. Where a molecule has no bound empty level, its LUMO is a state of its box. The dipole is the whole cell's, and is positive where its positive end is on top. Numbers differ from state to state. Positions are those of the reacting atom, its ligands and their bonded neighbours, or of the atoms around a vacancy, with the vacuum along +z.", "each": [{"state": "the starting surface", "formula": "Al₄₉F₁₄₇", "bonded_neighbours_Å": {"Al193": "F195 1.63, F181 1.83, F196 1.84, F194 1.84, F183 1.85"}, "bonds_that_tie_it_to_the_surface_Å": {"Al193": [1.83, 1.84, 1.84, 1.85]}, "bader_charges_e": {"Al193": 2.64}, "gap_eV": {"r²SCAN+rVV10": 6.67, "HSE06-D3(BJ)": 8.11}, "band_edges_from_the_vacuum_eV": {"r²SCAN+rVV10": {"highest_filled": -9.94, "lowest_empty": -3.27}, "HSE06-D3(BJ)": {"highest_filled": -11.13, "lowest_empty": -3.02}}, "dipole_e_Å": 0.18, "positions_Å": "F181 3.50 0.83 16.38; F183 1.04 3.36 16.57; Al193 2.30 2.06 16.99; F194 1.07 0.82 16.41; F195 2.34 2.02 18.61; F196 3.59 3.25 16.41"}, {"state": "the surface with 1 SCH₃ on its Al atom and 1 F fewer", "formula": "Al₄₉CH₃SF₁₄₆", "other_starts_relaxed_by_dft_lie_higher_by_eV": [0.0, 0.12, 0.34], "bonded_neighbours_Å": {"Al193": "F194 1.64, F195 1.83, F181 1.88, F183 1.90, S196 2.34"}, "bonds_that_tie_it_to_the_surface_Å": {"Al193": [1.83, 1.88, 1.9]}, "ligands'_bonds_to_metal_atoms_Å": ["SCH₃: S196–Al47 2.36, S196–Al193 2.34"], "rise_from_its_starting_place_Å": 0.16, "bader_charges_e": {"Al193": 2.59, "S196": -0.83, "sum over the ligands": -0.71}, "gap_eV": {"r²SCAN+rVV10": 4.91, "HSE06-D3(BJ)": 5.78}, "dipole_e_Å": 0.46}, {"state": "the surface with 2 SCH₃ on its Al atom and 2 F fewer", "formula": "Al₄₉C₂H₆S₂F₁₄₅", "other_starts_relaxed_by_dft_lie_higher_by_eV": [0.0, 0.12, 0.36], "bonded_neighbours_Å": {"Al192": "F182 1.64, F193 1.85, F194 1.88, S195 2.39, S200 2.39"}, "bonds_that_tie_it_to_the_surface_Å": {"Al192": [1.85, 1.88]}, "ligands'_bonds_to_metal_atoms_Å": ["SCH₃: S195–Al47 2.36, S195–Al192 2.39", "SCH₃: S200–Al45 2.34, S200–Al192 2.39"], "rise_from_its_starting_place_Å": 0.3, "bader_charges_e": {"Al192": 2.54, "S195": -0.84, "S200": -0.85, "sum over the ligands": -1.45}, "gap_eV": {"r²SCAN+rVV10": 4.59, "HSE06-D3(BJ)": 5.42}, "band_edges_from_the_vacuum_eV": {"r²SCAN+rVV10": {"highest_filled": -7.39, "lowest_empty": -2.8}, "HSE06-D3(BJ)": {"highest_filled": -7.96, "lowest_empty": -2.54}}, "dipole_e_Å": 0.68, "positions_Å": "Al45 0.56 3.81 14.91; Al47 0.47 0.34 14.77; F182 3.19 2.17 18.84; Al192 2.67 2.12 17.29; F193 3.73 0.89 16.41; F194 3.85 3.32 16.44; S195 1.16 0.29 17.04; C196 -0.37 0.57 17.98; H197 -0.99 1.35 17.53; H198 -0.92 -0.37 17.98; H199 -0.10 0.85 18.99; S200 0.89 3.72 17.23; C201 1.65 5.29 17.76; H202 0.88 6.06 17.79; H203 2.47 5.60 17.12; H204 2.03 5.14 18.77"}, {"state": "CH₃SH", "formula": "CH₄S", "bonded_neighbours_Å": {"H1": "S2 1.34"}, "bader_charges_e": {"H1": -0.06, "S2": 0.02}}, {"state": "HF", "formula": "HF", "bonded_neighbours_Å": {"H1": "F2 0.92"}, "bader_charges_e": {"H1": 0.72, "F2": -0.72}}, {"state": "the surface without its Al atom and 3 F", "formula": "Al₄₈F₁₄₄", "bonded_neighbours_Å": {"F180": "Al35 1.66", "F192": "Al45 1.66", "Al45": "F192 1.66, F173 1.84, F169 1.84, F182 1.85, F174 1.86, F168 1.90", "Al34": "F150 1.73, F173 1.76, F149 1.76, F148 1.76, F152 1.76", "Al47": "F146 1.73, F65 1.75, F169 1.76, F145 1.76, F175 1.76", "F182": "Al16 1.76, Al45 1.85", "Al16": "F101 1.73, F102 1.75, F100 1.76, F182 1.76, F103 1.76"}, "gap_eV": {"r²SCAN+rVV10": 6.76, "HSE06-D3(BJ)": 8.2}, "dipole_e_Å": 0.0, "positions_Å": "Al16 -2.95 3.88 14.53; Al34 3.98 3.88 14.53; Al45 0.55 3.86 14.92; Al47 0.38 0.41 14.53; F180 3.59 0.81 16.50; F182 -1.21 4.09 14.41; F192 0.24 4.27 16.49"}, {"state": "AlF(SCH₃)₂", "formula": "AlC₂H₆S₂F", "other_starts_relaxed_by_dft_lie_higher_by_eV": [0.1], "bonded_neighbours_Å": {"Al1": "F2 1.65, S8 2.16, S3 2.16"}, "bader_charges_e": {"Al1": 2.39, "F2": -0.88, "S3": -0.82, "S8": -0.81}, "homo_lumo_gap_eV": {"r²SCAN+rVV10": 5.05, "HSE06-D3(BJ)": 5.56}, "positions_Å": "Al1 7.76 8.14 7.01; F2 7.81 6.64 6.34; S3 9.14 8.60 8.60; C4 10.05 7.01 8.75; H5 9.95 6.66 9.78; H6 9.67 6.26 8.07; H7 11.10 7.20 8.54; S8 6.32 9.58 6.31; C9 6.74 10.99 7.41; H10 7.74 11.35 7.21; H11 6.64 10.71 8.46; H12 6.02 11.78 7.18"}, {"state": "AlF₃", "formula": "AlF₃", "bonded_neighbours_Å": {"Al1": "F4 1.63, F3 1.63, F2 1.63"}, "bader_charges_e": {"Al1": 2.6, "F4": -0.87}}]}, "run_times": ["r²SCAN+rVV10 relaxation in our DFT code, with the learned potential PET-MAD choosing the steps, 11 runs (192 to 204 atoms): 86 to 556 s each on 16 vCPUs (AMD EPYC, Intel Xeon).", "r²SCAN+rVV10 single point in our DFT code, with a search for lower electronic states, 11 runs (192 to 204 atoms): 101 to 508 s each on 16 vCPUs (AMD EPYC, Intel Xeon).", "search for low forms with the learned potential PET-MAD and D3(BJ), 7 runs (192 to 204 atoms): 2,026 to 7,269 s each on 16 vCPUs (AMD EPYC, Intel Xeon).", "search for low forms with the learned potential PET-MAD and D3(BJ) (196 atoms): 4,768 s on 32 vCPUs (AMD EPYC).", "rev-vdW-DF2 single point in our DFT code, with a search for lower electronic states, 5 runs (192 to 204 atoms): 75 to 170 s each on 16 vCPUs (AMD EPYC).", "RPBE single point in our DFT code, with a search for lower electronic states, 5 runs (192 to 204 atoms): 63 to 108 s each on 16 vCPUs (AMD EPYC, Intel Xeon).", "HSE06-D3(BJ) single point in our DFT code, with a search for lower electronic states (196 atoms): 17 s on one H200.", "ωB97M-V single point in our DFT code, with a search for lower electronic states (196 atoms): 52 s on one H200.", "HSE06-D3(BJ) single point in our DFT code, with a search for lower electronic states, 4 runs (192 to 204 atoms): 418 to 1,112 s each on 16 vCPUs (AMD EPYC, Intel Xeon).", "a run of our DFT code that needed more memory, 2 runs (200 to 204 atoms): 1,230 to 1,338 s each on 16 vCPUs (AMD EPYC, Intel Xeon).", "ωB97M-V single point in our DFT code, with a search for lower electronic states, 2 runs (200 to 204 atoms): 57 to 65 s each on one H100.", "search for a molecule's low forms with the learned potential OrbMol-v2, 4 runs (2 to 12 atoms): 11 to 30 s each on 8 vCPUs (AMD EPYC).", "r²SCAN+rVV10 relaxation of a molecule in our DFT code, with the learned potential OrbMol-v2 choosing the steps, 5 runs (2 to 12 atoms): 12 to 58 s each on 16 vCPUs (AMD EPYC).", "r²SCAN+rVV10 single point of a molecule in our DFT code, with a search for lower electronic states, 5 runs (2 to 12 atoms): 29 to 83 s each on 8 vCPUs (AMD EPYC).", "rev-vdW-DF2 single point of a molecule in our DFT code, with a search for lower electronic states, 4 runs (2 to 12 atoms): 18 to 55 s each on 8 vCPUs (AMD EPYC).", "RPBE single point of a molecule in our DFT code, with a search for lower electronic states, 4 runs (2 to 12 atoms): 9 to 35 s each on 8 vCPUs (AMD EPYC).", "HSE06-D3(BJ) single point of a molecule in our DFT code, with a search for lower electronic states, 3 runs (2 to 6 atoms): 19 to 25 s each on 8 vCPUs (AMD EPYC).", "ωB97M-V single point of a molecule in our DFT code, with a search for lower electronic states, 3 runs (2 to 6 atoms): 63 to 85 s each on 8 vCPUs (AMD EPYC).", "ωB97M-V single point in our DFT code, with a search for lower electronic states, 2 runs (192 atoms): 1,727 to 2,219 s each on 16 vCPUs (AMD EPYC).", "HSE06-D3(BJ) single point of a molecule in our DFT code, with a search for lower electronic states (12 atoms): 43 s on 16 vCPUs (Intel Xeon).", "ωB97M-V single point of a molecule in our DFT code, with a search for lower electronic states (12 atoms): 174 s on 16 vCPUs (AMD EPYC).", "r²SCAN+rVV10 single point of the bulk crystal in our DFT code, with a search for lower electronic states (8 atoms): 4 s on 16 vCPUs (AMD EPYC).", "rev-vdW-DF2 single point of the bulk crystal in our DFT code, with a search for lower electronic states (8 atoms): 4 s on 16 vCPUs (AMD EPYC).", "RPBE single point of the bulk crystal in our DFT code, with a search for lower electronic states (8 atoms): 3 s on 16 vCPUs (AMD EPYC).", "HSE06-D3(BJ) single point of the bulk crystal in our DFT code, with a search for lower electronic states (8 atoms): 42 s on 16 vCPUs (AMD EPYC).", "ωB97M-V single point of the bulk crystal in our DFT code, with a search for lower electronic states (8 atoms): 23 s on one H200."]}